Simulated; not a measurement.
{"formula": "Ca3GaAs3", "space_group": "Cmce", "property": "relaxed structure and formation energy", "method": {"name": "r²SCAN+rVV10", "program": "dft"}, "notes": ["A learned potential took the relaxation's first steps, and DFT finished it. No distortion of lower symmetry was looked for, except any that an order of spins or orbitals brings, so the crystal may be unstable against one.", "The hull is built from a list of measured and predicted phases of these elements, in the same method. Most of those were relaxed by a learned potential and then loosely by DFT, which in a few left the potential's cell as it was.", "A label such as Ca1 counts that element's sites, in the structure's order.", "The formation energy is relative to fcc Ca, α-Ga and grey As."], "caution": "Some of these results are doubtful; see the notes after them.", "structure": {"cell": {"a": 18.429, "b": 6.248, "c": 12.086}, "sites": [["Ca", "8f", 0, 0.1844, 0.146], ["Ca", "16g", 0.1776, 0.1944, 0.8699], ["Ga", "8d", 0.4116, 0, 0], ["As", "8f", 0, 0.2153, 0.3899], ["As", "16g", 0.1616, 0.2212, 0.6245]], "relaxed_in": "r²SCAN+rVV10", "before_relaxation": {"source": "a calculated one from the Alexandria database", "space_group": "Cmce", "cell": {"a": 18.64, "b": 6.333, "c": 12.187}, "sites": [["Ca", "8f", 0, 0.1835, 0.1456], ["Ca", "16g", 0.1782, 0.1927, 0.8704], ["Ga", "8d", 0.4116, 0, 0], ["As", "8f", 0, 0.2157, 0.3894], ["As", "16g", 0.1617, 0.2225, 0.6252]]}}, "values": {"formation_energy_eV_per_atom": -1.191, "energy_above_hull_meV_per_atom": 19, "cohesive_energy_eV_per_atom": 3.88, "band_gap_eV": 0.7, "gap_is_direct": true, "least_direct_gap_eV": 0.7, "density_g_per_cm3": 3.96, "volume_Å3_per_atom": 24.85, "magnetic_order": "none", "dimensions_of_bonding": 3, "is_polar": false, "nearest_neighbours_Å": {"Ga–As": 2.45, "Ca–As": 2.95}, "neighbours": {"Ca1": "6 As at 2.95 to 3.35 Å and 2 Ga at 3.11 Å [CaAs₆ octahedron, uneven bonds, angles 71 to 102°]", "Ca2": "6 As at 2.97 to 3.33 Å and 1 Ga at 2.97 Å [CaAs₆ octahedron, uneven bonds, angles 75 to 99°]", "Ga": "4 As (2 at 2.45 and 2 at 2.50 Å) and 4 Ca (2 at 2.97 and 2 at 3.11 Å) [GaAs₄ tetrahedron, angles 99 to 113°]", "As1": "2 Ga at 2.50 Å (81° apart) and 6 Ca at 2.95 to 3.35 Å", "As2": "1 Ga at 2.45 Å and 6 Ca at 2.97 to 3.30 Å"}, "shortest_distances_of_other_pairs_Å": {"Ga–Ga": 3.26, "Ca–Ca": 3.94}, "lowest_mixture_of_other_formulas": [{"formula": "Ca3Ga2As4", "space_group": "Pnnm", "share_of_atoms": 0.482, "formation_energy_eV_per_atom": -1.043, "structure_is_by_analogy": true}, {"formula": "Ca14GaAs11", "space_group": "I4_1/acd", "share_of_atoms": 0.464, "formation_energy_eV_per_atom": -1.367, "structure_is_from": "the Materials Project"}, {"formula": "CaGaAs", "space_group": "Cmcm", "share_of_atoms": 0.054, "formation_energy_eV_per_atom": -0.959, "structure_is_by_analogy": true}], "energy_above_that_mixture_meV_per_atom": -2}, "measured": ["Measured on Ca3GaAs3 (orthorhombic, Pnma): density 4.02 g/cm³ (calculated from X-ray cell)."], "notes_on_the_results": {"notes": ["Through its 6 As, Ca1 shares faces with 2 Ga, edges with 12 Ca, and corners with 6 Ca (Ca–As–Ca 164 to 172°) and 4 Ga. Through its 6 As, Ca2 shares a face with 1 Ga, edges with 12 Ca, and corners with 6 Ca (Ca–As–Ca 159 to 170°) and 4 Ga. Through its 4 As, Ga shares faces with 4 Ca, an edge with 1 Ga, and corners with 12 Ca.", "The crystal lies 19 meV per atom above another structure of this formula, one from the Materials Project in space group Pnma. That structure has a formation energy of −1.210 eV per atom and 24.2 Å³ per atom, and is listed with 28 atoms in its primitive cell. On its own mesh of k-points, that structure's gap is 0.7 eV in r²SCAN+rVV10 (a full calculation, which looks between those k-points, may find it up to 1 eV narrower, or closed). The Materials Project or the COD lists a sample in that space group.", "No moments survive from a start with parallel spins.", "The band gap is direct, at Γ.", "At its size, the gap in r²SCAN+rVV10 is typically 20 to 40% too narrow, by our tests, and can be under half the real one."], "on_the_method": {"known_error": "On compounds with a large volume per atom in our tests, it missed measured formation enthalpies by 0.06 eV per atom and volumes by 1.7% on average. Its competing phases and elements may have used any of our builds. Put on one zero, their energies agreed within 0.13 meV per atom in nine of ten, but about one magnetic run in fifty ended in another state."}}, "run_times": {"relaxation_and_ground_state": ["The learned potential PET-MAD, first guess at the structure, which DFT may not use (28 atoms): 9 s on 4 vCPUs (AMD EPYC).", "r²SCAN+rVV10 single point, 2 runs (28 atoms): 9 s (60 k-points) and 21 s (12 k-points, spin-polarised) on 16 vCPUs.", "r²SCAN+rVV10 relaxation (28 atoms, 45 k-points, 5 steps): 32 s on 16 vCPUs (Intel Xeon).", "r²SCAN+rVV10 single point with band energies, 2 runs (28 atoms, 45 k-points): 9 s (bands at 9 k-points) and 57 s (bands at 62 k-points) on 16 vCPUs.", "Together these used 35 vCPU-minutes."]}}